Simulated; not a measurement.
{"film": "amorphous In–Ga–Zn oxide (In:Ga:Zn = 2:1:3)", "defect": "an oxygen vacancy", "method": "Plane-wave PAW DFT in VASP 6.6.1, with the potentials In_d, Ga_d_GW, Zn, O and H, at 450 eV, in a periodic amorphous cell of about 72 metal atoms, made self-consistent at the one k-point (¼, ¼, ¼). Each run begins with a rough one in PBEsol, which in a charged cell gives a BRMIX warning, as it starts from neutral atoms. Every run is a single point at a structure that r²SCAN relaxed in our DFT code, in a cell that a learned potential had quenched. A defect's structure is a minimum from a search about one site. It needn't be the lowest there, nor its charge the stable one. The cell has one defect for about 100 O, and a uniform background cancels any charge. Its O are matched to the perfect film's by the least movement, which also names any vacant site, and a distance from the defect is from the nearest of that site and its H. The O K edge is the absorption of X-rays by one O's 1s electron, in the dipole approximation, as the mean of three polarisations. The cell is made self-consistent, without spin, with a whole 1s electron or half of one taken from that O and from the cell, in the meta-GGA r²SCAN or LAK. With that density held, the empty levels are found at four special k-points. A line's energy is its level, plus the cost in total energy of the whole hole in the same functional, plus one constant for each method, which puts crystalline ZnO's highest peak at 537.6 eV, the median of seven published spectra, which span 1.1 eV. Lines are Gaussians, 1 eV wide at half height, and there are no vibrations or excitations of a second electron. Everything is for 528 to 548 eV. The edge is where the cross-section first reaches 0.25 Mb, the mean energy is weighted by it, and a peak is a maximum that stands out by 3% of the highest. An initial-state shift is the depth of r²SCAN's 1s level with no hole, less the mean in the perfect cell. For that, the levels of the half of the atoms that lie furthest from the defect are aligned with the perfect cell's. The O is the hydroxyl's, or at a vacancy the one within 4 Å whose level the vacancy changes most, up or down. It's compared with the O at the same site of the perfect film. A film's spectrum would be the mean over all its O. In, Ga and Zn count as bonded to O within 2.65, 2.35 and 2.5 Å, and to H within 2.45, 2.2 and 2.25, and H to O within 1.3.", "film's_making": "The film is modelled by 7 cubic, periodic and stoichiometric cells of 162 atoms, with no surface and no hydrogen of their own. A learned potential cooled each from a melt, at 10 K/ps from 1,900 to 700 K, at no pressure. 3 more of this film's cells were dropped for beginning to crystallise. r²SCAN relaxed the cells to zero pressure, though a cube keeps a shear stress of about 1 GPa, and aged them: it put a vacancy (neutral, and +2) or a proton at each O, or a hydride beside each metal atom, relaxed, undid that and relaxed again, and kept any form that was over 0.04 eV lower with no O–O or metal–metal bond. A wider search can still find lower ones. A sputtered or ALD film isn't made so, and its structure may differ.", "known_errors": "At three sites in r²SCAN with a whole hole, a 3×3×3 mesh in place of the four k-points changed the cross-section by 1% on average, and moved the edge and peaks by at most 0.1 eV, though a faint peak can come or go. No larger cell was tried, and no second code has repeated a spectrum.", "lab_check": "Six measured peaks of crystalline β-Ga₂O₃, In₂O₃ and Mg(OH)₂ were compared with our nearest ones. On the scale that we had fixed beforehand, from the highest peaks of ZnO and MgO, r²SCAN's with a whole hole were 1.0 eV off on average, or 30% of the peaks' spacing, which misses our bar of 15%. That matched different peaks of MgO, so after seeing the spectra we set the scale here on ZnO alone. On it the miss is 0.5 eV (15%) with a whole hole in either functional, which is no fresh test. Half a hole does as well on the oxides, but gives no separate first peak in the hydroxide. The heights weren't checked, and we found no measured spectrum of a film like these or of a defect.", "series": "O K edges: oxygen vacancies in amorphous In–Ga–Zn oxide (In:Ga:Zn = 2:1:3)", "cell": {"name": "cell 7, site 115", "atoms_with_no_defect": "In24 Ga12 Zn36 O90", "side_Å": 12.76, "film's_density_g/cm³": 6.06}, "charge": "0", "metals_about_the_vacant_site_in_the_perfect_film": "In2Zn", "atoms_within_4_Å_of_the_defect_or_described_below,_by_their_numbers_in_this_cell,_xyz_in_Å": "the vacant site: 0.00 0.00 0.00; In 1: 1.69 0.11 0.44; In 17: -0.32 1.39 -1.62; Zn 70: 0.28 -1.94 -1.33; O 95: -2.29 0.99 -1.11; O 131: 1.77 -2.18 0.25; In 19: -2.80 0.51 0.89; O 76: 1.73 1.36 -2.16; In 4: -0.14 -0.51 3.06; O 142: -1.04 -1.17 -2.83; O 88: -0.08 3.20 -0.50; O 106: 1.92 -0.25 2.69; O 79: -2.95 -1.53 0.05; O 101: -2.10 -0.28 2.63; O 125: 1.65 -1.48 -2.60; O 110: -0.47 -2.64 2.15; O 112: 2.50 2.07 1.16; Zn 52: -2.80 -0.93 -1.89; O 118: -2.17 2.39 1.55; O 89: -0.69 -3.46 -0.81; O 82: 3.56 -0.13 -0.64; Ga 30: 1.25 3.32 0.78; Zn 49: -1.84 -3.07 0.66; Ga 32: 1.12 -3.36 1.52; Zn 67: 3.00 -0.08 -2.56", "about_this_form": ["In r²SCAN this form's highest filled level lies 0.3 to 0.7 eV under the conduction edge. "], "O": "atom 95", "is": "the most changed O within 4 Å", "neighbours_(and_how_many_O_each_metal_has)": "Zn at 2.04 Å (5 O), In at 2.07 Å (4 O), In at 2.12 Å (5 O), Zn at 2.14 Å (5 O)", "from_the_defect_Å": 2.73, "in_the_perfect_film": "Zn at 2.00 Å (4 O), In at 2.09 Å (5 O), In at 2.10 Å (5 O), Zn at 2.14 Å (5 O)", "moved_from_there_Å": 0.15, "initial-state_shift_in_r²SCAN_eV": 0.15, "of_which_the_change_from_the_perfect_film_eV": 0.27, "absorption_in_the_perfect_film": {"cross-section_in_Mb_at_every_0.5_eV_from_528_eV": {"r²SCAN, whole hole": "0.00 0.00 0.00 0.00 0.01 0.03 0.08 0.20 0.40 0.64 0.77 0.85 0.85 0.74 0.66 0.65 0.62 0.64 0.72 0.82 0.85 0.81 0.78 0.74 0.67 0.58 0.48 0.46 0.53 0.53 0.45 0.37 0.34 0.32 0.28 0.25 0.24 0.25 0.27 0.28 0.30", "r²SCAN, half a hole": "0.00 0.00 0.00 0.01 0.03 0.07 0.13 0.24 0.40 0.58 0.84 1.03 0.90 0.74 0.72 0.65 0.62 0.68 0.83 0.98 0.97 0.96 0.96 0.93 0.86 0.72 0.63 0.66 0.70 0.66 0.57 0.51 0.47 0.39 0.32 0.29 0.29 0.30 0.30 0.32 0.34", "LAK, whole hole": "0.00 0.00 0.00 0.00 0.01 0.03 0.09 0.22 0.43 0.65 0.75 0.82 0.82 0.73 0.66 0.63 0.60 0.62 0.70 0.80 0.81 0.76 0.74 0.70 0.63 0.55 0.46 0.44 0.50 0.52 0.46 0.38 0.34 0.32 0.27 0.25 0.24 0.25 0.27 0.28 0.30"}, "peaks_in_eV_(and_Mb)": {"r²SCAN, whole hole": "533.7 (0.87), 537.9 (0.85), 542.2 (0.55)", "r²SCAN, half a hole": "533.5 (1.03), 537.7 (0.99), 542.0 (0.70)", "LAK, whole hole": "533.7 (0.83), 537.8 (0.82), 542.3 (0.52)"}, "edge_eV": {"r²SCAN, whole hole": 531.66, "r²SCAN, half a hole": 531.54, "LAK, whole hole": 531.59}, "mean_energy_eV": {"r²SCAN, whole hole": 538.38, "r²SCAN, half a hole": 538.6, "LAK, whole hole": 538.36}}, "absorption_with_the_defect": {"cross-section_in_Mb_at_every_0.5_eV_from_528_eV": {"r²SCAN, whole hole": "0.00 0.00 0.00 0.00 0.00 0.05 0.20 0.39 0.47 0.58 0.77 0.82 0.75 0.66 0.63 0.68 0.69 0.69 0.67 0.68 0.73 0.72 0.69 0.67 0.66 0.62 0.52 0.45 0.49 0.51 0.48 0.42 0.37 0.33 0.31 0.30 0.29 0.28 0.29 0.31 0.33", "r²SCAN, half a hole": "0.00 0.00 0.00 0.00 0.04 0.15 0.32 0.42 0.49 0.67 0.89 0.91 0.76 0.69 0.74 0.72 0.72 0.75 0.81 0.86 0.85 0.82 0.82 0.83 0.84 0.76 0.63 0.62 0.63 0.63 0.59 0.53 0.47 0.40 0.37 0.34 0.33 0.33 0.34 0.36 0.38", "LAK, whole hole": "0.00 0.00 0.00 0.00 0.01 0.07 0.23 0.39 0.46 0.59 0.76 0.79 0.73 0.65 0.63 0.67 0.66 0.65 0.64 0.66 0.70 0.69 0.65 0.63 0.62 0.59 0.49 0.43 0.47 0.49 0.47 0.42 0.37 0.34 0.31 0.29 0.28 0.28 0.29 0.31 0.34"}, "peaks_in_eV_(and_Mb)": {"r²SCAN, whole hole": "533.3 (0.82), 538.2 (0.74), 542.4 (0.51)", "r²SCAN, half a hole": "533.3 (0.93), 535.1 (0.74), 537.6 (0.86)", "LAK, whole hole": "533.3 (0.80), 535.6 (0.67), 538.1 (0.71), 542.5 (0.49)"}, "edge_eV": {"r²SCAN, whole hole": 531.1, "r²SCAN, half a hole": 530.78, "LAK, whole hole": 531.04}, "mean_energy_eV": {"r²SCAN, whole hole": 538.41, "r²SCAN, half a hole": 538.5, "LAK, whole hole": 538.4}}, "change_from_the_perfect_film_eV": {"edge": {"r²SCAN, whole hole": -0.55, "r²SCAN, half a hole": -0.76, "LAK, whole hole": -0.55}, "mean energy": {"r²SCAN, whole hole": 0.03, "r²SCAN, half a hole": -0.1, "LAK, whole hole": 0.04}}, "run_times": ["r²SCAN ground state, with core levels and field gradients, in VASP, 2 runs (161 to 162 atoms): 465 to 814 s each on 16 vCPUs (AMD EPYC, Intel Xeon).", "r²SCAN single point with a core hole, and its absorption at that density, in VASP, 2 runs (161 to 162 atoms): 2,155 to 2,603 s each on 16 vCPUs (Intel Xeon).", "r²SCAN single point with half a core hole, and its absorption at that density, in VASP, 2 runs (161 to 162 atoms): 2,475 to 3,197 s each on 16 vCPUs (AMD EPYC).", "LAK single point with a core hole, and its absorption at that density, in VASP, 2 runs (161 to 162 atoms): 1,480 to 2,715 s each on 16 vCPUs (AMD EPYC).", "LAK ground state, with core levels and field gradients, in VASP, 2 runs (161 to 162 atoms): 700 to 786 s each on 16 vCPUs (Intel Xeon)."]}